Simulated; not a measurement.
{"compound": "ZnCl2", "formula": "Cl2Zn", "g_per_mol": 136.3, "ligands_with_charges_guessed_from_their_bond_lengths": {"Cl": "[Cl-]"}, "crystal": "The start is a measured structure (Oswald and Jaggi, 1960, Helvetica Chimica Acta 43 72; COD 1538449). As it's used here, it's in I-42d and is made of an endless framework, with 2 Cl2Zn in a primitive cell.", "method": "Plane-wave PAW DFT in VASP 6.6.1, at 520 eV, without spin–orbit coupling. rev-vdW-DF2 relaxed the crystal, with its cell and in its starting symmetry unless a mode at Γ proved clearly unstable, and the free molecule. r²SCAN-D4, r²SCAN+rVV10 and, in all but the dearest crystals, PBE0-D4 are single points on those structures. The compound is taken to stay this crystal and to evaporate whole: melting, other crystal forms, the loss of a ligand and decomposition weren't calculated, so a value doesn't show that it can be sublimed. Each molecule is in a cube that keeps it over 9 Å from its images, with a dipole correction. The crystal's k-mesh is 3×3×3 for its energies, in a primitive cell of 5.3×5.3×6.4 Å. PBE0's exact exchange is cut off at 7 Å in both phases. No other size of molecule was tried in the vapour. Every method shares rev-vdW-DF2's harmonic vibrations. The crystal has no thermal expansion or disorder, which overstates the entropy of sublimation and the pressure. The gas is ideal, with one conformer and any mirror image. Above its melting point the real pressure is the liquid's, which is lower. The vibrations come from finite differences, of 0.015 Å in the gas and 0.015 Å in the crystal, in a cell of 48 atoms at one k-point, with Phonopy and no dipole–dipole correction. Imaginary modes count as real, and none as under 8 cm⁻¹.", "known_errors": ["In a check against measurements, rev-vdW-DF2 met our marks for enthalpies and temperatures, but missed our mark for changes between like compounds. They're mostly halides, carbonyls, cyclopentadienyls and β-diketonates, with no amide or alkoxide. Some vibrations, single points and gases' shapes were redone after its first scores.", "On 69 measured crystals the enthalpy's mean error was 13% in rev-vdW-DF2, 13% in r²SCAN-D4, 19% in r²SCAN+rVV10 and 11% in PBE0-D4, with biases of +8%, +3%, +17% and +3%. Part of that is the measurements', as two of one compound differ by 13% on average, in the 39 that have several. In rev-vdW-DF2 the change between 92 like pairs was off by 14 kJ/mol (81% of its mean size), with the right sign in 40 of the 53 changes of 10 kJ/mol or more.", "On 29, the kelvins at which a measured pressure is reached were off by 8%, 12%, 8% and 12%, in that order of methods, and the pressures by a mean 1.0, 1.6, 1.0 and 1.7 powers of ten. For the 16 metal-organics, hypothetical packings included, log10 of the calculated pressure over the measured one averaged +1.2, +1.9, +0.1 and +2.4, and 9 M(acac)3's entropies of sublimation were 12 to 20% too high, which r²SCAN+rVV10's high enthalpies offset.", "Hypothetical packings were off by 24% in 25 enthalpies and 15% in 6 temperatures, in rev-vdW-DF2. The worst temperature, ZrBr4's, was off by -44%.", "A second DFT program, our DFT code, repeated 44 early crystals' static energies on the same structures. It differed by a mean 1.5% in r²SCAN+rVV10, but was always lower in rev-vdW-DF2: by 4 to 7% for compounds with carbon, and by up to 18% for halides.", "In small crystals, 680 eV (six tested) or finer grids (five) moved the static energies by 0.6% at most. Another 3 Å on the least vacuum and the mesh's least repeat (eleven) moved them by up to 0.3%, or 2% in SbI3. A larger cell for the vibrations moved six crystals' entropies by up to 1.6%, and their lowest optical modes by up to 7%, but in 39 whose first cell had forces of over 0.04 eV/Å it moved the entropy by up to 6%, and in 17 of those a low mode by 10 to 58%. ", "For a random 30 early molecules of over 35 atoms, a longer search of the gas's shapes, from another seed, gained at most 0.6 kJ/mol (0.3% of the static energy). "], "spin": {"net_unpaired_electrons": "0", "about": "No other spin of the crystal's own molecule was calculated."}, "sublimation": [{"change": "ZnCl2, crystal → ZnCl2, gas", "static_energy_kJ_per_mol": {"rev-vdW-DF2": 130.8, "r²SCAN-D4": 148.3, "r²SCAN+rVV10": 155.9, "PBE0-D4": 147.0, "range": "25.1 kJ/mol, 17% of their mean size"}, "enthalpy_at_298_K_kJ_per_mol": {"rev-vdW-DF2": 127.4, "r²SCAN-D4": 144.8, "r²SCAN+rVV10": 152.4, "PBE0-D4": 143.5, "range": "25.0 kJ/mol, 18% of their mean size"}, "entropy_at_298_K_and_1_bar_J_per_mol_K": 165, "zero_point_change_kJ_per_mol": -2.4}, {"change": "2 ZnCl2, crystal → Zn2Cl4 (the dimer), gas", "static_energy_kJ_per_mol": {"rev-vdW-DF2": 190.2, "r²SCAN-D4": 205.1, "r²SCAN+rVV10": 216.8, "PBE0-D4": 207.5, "range": "26.6 kJ/mol, 13% of their mean size"}, "enthalpy_at_298_K_kJ_per_mol": {"rev-vdW-DF2": 185.3, "r²SCAN-D4": 200.2, "r²SCAN+rVV10": 211.9, "PBE0-D4": 202.6, "range": "26.6 kJ/mol, 13% of their mean size"}, "entropy_at_298_K_and_1_bar_J_per_mol_K": 217, "zero_point_change_kJ_per_mol": -3.6}], "vapour_pressure_over_the_crystal": {"°C": [25, 250, 300, 350], "log10_Pa": {"r²SCAN-D4": [-11.7, -0.9, 0.3, 1.4], "r²SCAN+rVV10": [-13.1, -1.7, -0.4, 0.7], "PBE0-D4": [-11.5, 0.4, 1.5]}, "K_at_which_it_is_133_Pa_(1_Torr)": {"rev-vdW-DF2": 584, "r²SCAN-D4": 666, "r²SCAN+rVV10": 702, "PBE0-D4": 660, "range": "118 K, 18% of their mean size"}, "share_of_the_molecules_there": {"ZnCl2": {"rev-vdW-DF2": 1.0, "r²SCAN-D4": 0.98, "r²SCAN+rVV10": 0.98, "PBE0-D4": 0.99}, "Zn2Cl4 (the dimer)": {"rev-vdW-DF2": 0.0028, "r²SCAN-D4": 0.018, "r²SCAN+rVV10": 0.015, "PBE0-D4": 0.0087}}}, "parts_of_the_first_static_energy_kJ_per_mol": {"the_D4_term_of_r²SCAN-D4": 21.5, "the_D4_term_of_PBE0-D4": 49.6}, "in_rev-vdW-DF2": {"crystal": {"density_g_per_cm3": 3.066, "lowest_optical_modes_at_Γ_cm-1": "76 76 97 97 100 114 127 224 256 256 262 271", "space_group": "I-42d", "hall_symbol": "I -4 2bw", "cell_Å_and_degrees": [5.347, 5.347, 10.329, 90.0, 90.0, 90.0], "fractional_sites": "Zn 0.0000 0.5000 0.2500; Cl 0.7492 0.2500 0.1250"}, "gas": {"ZnCl2": {"search": "The learned potential OrbMol-v2 relaxed 16 shaken starts, with its groups turned and its ligands swung about the metal. DFT relaxed the shape that it has in the crystal's start, and the potential's lowest. They ended within 0.3 kJ/mol.", "net_unpaired_electrons": 0, "ligand_atoms_at_bonding_distance": "Zn has 2 Cl", "dipole_D": 0.0, "symmetry_within_0.3_Å": {"symmetry_number": 2}, "lowest_modes_cm-1": "107 107 352 504", "structure_Å": "Zn 0.000 0.000 -0.001; Cl 1.311 -1.364 -0.842; Cl -1.311 1.363 0.843"}, "Zn2Cl4 (the dimer)": {"search": "The learned potential OrbMol-v2 relaxed 32 shaken starts, with its groups turned and its ligands swung about the metal. DFT relaxed the shape that it has in the crystal's start, and the potential's lowest. They ended within 0.3 kJ/mol.", "net_unpaired_electrons": 0, "ligand_atoms_at_bonding_distance": "Zn has 3 Cl (×2)", "dipole_D": 0.0, "symmetry_within_0.3_Å": {"symmetry_number": 4}, "lowest_modes_cm-1": "25 54 63 88 112 120 217 254 279 296 419 432", "structure_Å": "Zn 0.934 -0.854 -0.917; Zn -0.934 0.854 0.917; Cl 2.187 -1.999 -2.148; Cl -2.187 1.999 2.148; Cl 0.318 1.351 -0.934; Cl -0.318 -1.351 0.934"}}}, "run_times": ["rev-vdW-DF2 relaxation of a crystal and its cell in VASP (6 atoms): 29 s on 16 vCPUs (AMD EPYC).", "rev-vdW-DF2 force constants of a crystal by finite differences in VASP (48 atoms): 283 s on 16 vCPUs (AMD EPYC).", "phonons and free energies from the force constants, in Phonopy (6 atoms): 3 s on 4 vCPUs (Intel Xeon).", "single points on a crystal, up to r²SCAN+rVV10, in VASP (6 atoms): 59 s on 16 vCPUs (Intel Xeon).", "single points on a crystal, up to PBE0, in VASP (6 atoms): 294 s on 16 vCPUs (AMD EPYC).", "a search of a molecule's shapes, with the learned potential OrbMol-v2, 2 runs (3 to 6 atoms): 16 to 22 s each on 8 vCPUs (AMD EPYC).", "rev-vdW-DF2 relaxation of a molecule in VASP, 4 runs (3 to 6 atoms): 124 to 958 s each on 16 vCPUs (AMD EPYC, Intel Xeon).", "rev-vdW-DF2 force constants of a molecule by finite differences in VASP, 2 runs (3 to 6 atoms): 408 to 585 s each on 16 vCPUs (AMD EPYC).", "single points on a molecule, up to r²SCAN+rVV10, in VASP, 2 runs (3 to 6 atoms): 213 to 232 s each on 16 vCPUs (AMD EPYC).", "single points on a molecule, up to PBE0, in VASP, 2 runs (3 to 6 atoms): 72 to 143 s each on 16 vCPUs (AMD EPYC)."]}